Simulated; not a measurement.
{"formula": "CaIrGe2", "space_group": "Immm", "property": "optical response and colour of a metal", "method": {"name": "r²SCAN", "program": "dft", "known_error": "In our tests on 21 metals, its reflectance near 633 nm missed the measured one by 4 percentage points in the median, but by 19 to 28 in copper, TiN and AuAl₂, and in an earlier test by 38 in VN."}, "notes": ["The spectrum is that of independent particles, without local fields or spin–orbit coupling. The free electrons' damping isn't calculated, but taken as 0.1 eV. The transitions between bands are smeared by 0.1 eV, and their lifetimes, which would smooth peaks and dips, are left out.", "A reflectance is a flat surface's at normal incidence, and the colour is that of its mirror reflection in daylight. They and ε are means over polarisations. The film is free-standing and has that mean ε, and the sunlight is AM1.5G. The sphere is far smaller than the wavelength, and a value for a range is a mean over photon energy.", "The lowest plasmon is taken as the first energy at which ε₁ rises through zero with an ε₂ under 2, or under 5 if that zero is sharp. The strongest peak of energy loss can lie far higher. Over 8 eV ε₁ often grazes zero, so the plasmon can be many eV wide, and another zero could have counted. Its energy hasn't been tested against measurement."], "caution": "The crystal's structure or ground state is in some doubt; see the notes after the results.", "structure": {"cell": {"a": 4.381, "b": 8.864, "c": 15.951}, "sites": [["Ca", "4g", 0, 0.2444, 0], ["Ca", "4i", 0, 0, 0.2056], ["Ir", "8l", 0, 0.2499, 0.3524], ["Ge", "4i", 0, 0, 0.4189], ["Ge", "4j", 0.5, 0, 0.0793], ["Ge", "8l", 0, 0.3483, 0.1988]], "relaxed_in": "r²SCAN", "starting_structure": "a calculated one from the Open Quantum Materials Database"}, "values": {"unscreened_plasma_energy_of_free_electrons_eV": 3.32, "least_unscreened_plasma_energy_over_polarisations_eV": 1.66, "polarisation_of_plasmon_and_onset": "along a", "lowest_plasmon_eV": 16.78, "interband_onset_eV": null, "reflectance_percent": {"450 nm": 38, "550 nm": 44, "633 nm": 49, "650 nm": 50}, "permittivity_at_633_nm": {"ε1": -1.9, "ε2": 14}, "interband_ε2": {"0.5 eV": 54, "0.75 eV": 32, "1 eV": 26, "1.25 eV": 21, "1.5 eV": 21, "2 eV": 14, "3 eV": 9.4, "5 eV": 9.0}, "plasmonic_quality_−ε1/ε2_at_633_nm": 0.13, "colour_CIELAB": {"L*": 73, "a*": 1, "b*": 7, "C*": 7}, "sunlight_absorbed_by_an_opaque_piece_percent": 46, "daylight_through_a_10_nm_film_percent": 35, "width_of_hyperbolic_range_eV": 0.0, "absorption_of_a_small_sphere_in_water_um2_per_um3": {"400 to 700 nm": 20, "700 to 1350 nm": 7.8}, "mean_interband_ε2_from_800_to_2500_nm": 28}, "ground_state": {"method": "r²SCAN", "program": "dft", "energy_above_hull_meV_per_atom": 23, "magnetic_order": "none"}, "notes_on_the_results": {"notes": ["The free electrons' plasma energy is 3.32 eV (4.5 along a, 3.1 along b and 1.7 along c). The plasmon is given for light polarised along a, where the crystal conducts best. That polarisation's ε₁ first rises through zero at 2.09 eV, but with an ε₂ of 7.4 that is too damped to count as a plasmon. The lowest zero that is sharp, or has little loss, is the plasmon at 16.78 eV.", "For light polarised along a, the ε₂ of the transitions between bands is already over 1 at 0.3 eV, the lowest energy that is looked at, so no onset is given. A clear window, in which it stays under 1 just above the plasmon, is looked for only where the plasmon lies under 5 eV.", "At 633 nm, by axis, ε is −0.59 + 8.7i along a, −1.3 + 12i along b and −3.9 + 22i along c. Depending on the polarisation, it reflects 41% along a, 48% along b and 59% along c, a contrast of 17 points by the unrounded values.", "The absorption of a small sphere of it in water has no strong, clear peak between 0.5 and 5 eV, but rises to 50 μm² per μm³ by 5 eV. The sphere's plasmon needs ε₁ near −3.5 and a small ε₂.", "From 4.81 eV to 6.52 eV, ε₁ is negative for one polarisation and positive for another, and that is the widest of several such stretches. But to count as hyperbolic it has to be larger in size than ε₂ in both, and no such range is 0.05 eV wide. Within that stretch it comes nearest at 5.20 eV, where ε is 1.7 + 8.5i along a, −2.0 + 10i along b and 0.84 + 7.6i along c.", "The remaining notes are on the crystal's structure and ground state.", "Learned potentials relaxed some other structures of this formula and put them higher, and DFT didn't calculate them, so one may still be lower."]}, "run_times": {"this_property": ["r²SCAN single point with independent-particle optics (16 atoms, 225 k-points, 242 bands, k·p interpolation between the k-points): 88 s on 16 vCPUs (Intel Xeon)."]}}